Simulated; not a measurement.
{"formula": "Sb2S0.312Se2.688", "space_group": "Pnma", "property": "random alloy", "of": {"alloy": "Sb2(S1-xSex)3", "x": 0.896}, "method": {"name": "r²SCAN+rVV10 on a special quasirandom cell of 80 atoms, at 0 K and without the entropy of mixing; the gap is HSE06's without spin–orbit coupling, self-consistent on one k-point, plus what a dense mesh adds in the end members, and with degenerate band edges averaged", "program": "The DFT code, and icet 4.0 for the arrangement", "known_error": "In our tests on 150 semiconductors to which it gave 1 to 4 eV, HSE06 missed the measured gap by 0.3 eV on average, and was up to about 1 eV too narrow in ionic ones; in 15 alloys, mostly of tetrahedral semiconductors, its bowing was 0.2 eV off on average."}, "notes": ["A point with no name holds a band edge of an end member, and in the alloy may lie on a valley's slope.", "The gap with spin–orbit coupling is HSE06's, less the 0.05 eV that the coupling takes from the end members' gaps in r²SCAN+rVV10, in proportion.", "S could take 3 kinds of site, and which it prefers wasn't sought.", "The formation energy is relative to rhombohedral Sb, trigonal Se and orthorhombic S₈.", "Coordinates of k are in the reciprocal axes of the conventional cell."], "structure": {"cell": {"a": 11.979, "b": 3.971, "c": 11.583}, "sites": [["Sb", "4c", 0.0305, 0.25, 0.1714], ["Sb", "4c", 0.3556, 0.25, 0.9619], [{"S": 0.104, "Se": 0.896}, "4c", 0.0528, 0.25, 0.6276], [{"S": 0.104, "Se": 0.896}, "4c", 0.209, 0.25, 0.3068], [{"S": 0.104, "Se": 0.896}, "4c", 0.3721, 0.25, 0.5546]], "relaxed_in": "r²SCAN+rVV10", "starting_structure": "one between the relaxed Sb2S3 and Sb2Se3, both begun in the structure of Sb2S3, which is a measured one from the Crystallography Open Database"}, "values": {"band_gap_eV": 1.52, "band_gap_with_spin_orbit_eV": 1.47, "gap_type": "indirect", "valence_top_at": "Γ", "conduction_bottom_at": "zone-boundary point k = (0, 0, 0.5)", "least_direct_gap_eV": 1.67, "gaps_to_the_conduction_edge_at_other_points_eV": {"zone-boundary point k = (0.5, 0, 0)": 1.7, "near k = (0.04, 0.28, 0.01)": 1.81}, "bowing_at_this_x_eV": 0.16, "end_members_gaps_in_this_structure_eV": {"Sb2S3": 1.82, "Sb2Se3": 1.47}, "mixing_energy_meV_per_atom": 2.0, "interaction_parameter_eV_per_shared_site": 0.036, "formation_energy_eV_per_atom": -0.291, "density_g_per_cm3": 5.61, "volume_Å3_per_atom": 27.55, "volume_above_vegards_law_percent": 0.3, "mean_nearest_neighbour_distances_Å": {"Sb–S": 2.59, "Sb–Se": 2.7}}, "ground_state": {"method": "r²SCAN+rVV10", "program": "dft", "energy_above_hull_meV_per_atom": 2}, "notes_on_the_results": {"notes": ["The distances are means over each shared site's 1 or 2 or 3 nearest atoms.", "The structure is the supercell's average, in Sb2S3's symmetry, and the atoms lie up to 0.16 Å from its sites. A learned potential took the relaxation's first steps, and DFT finished it."]}, "run_times": {"this_property": ["r²SCAN+rVV10 single point, 2 runs (20 atoms): 5 s (12 k-points) and 15 s (20 k-points, spin-polarised) on 4 vCPUs (AMD EPYC).", "r²SCAN+rVV10 relaxation, 2 runs (20 atoms): 28 s (90 k-points, 5 steps) and 39 s (20 k-points, 8 steps) on 4 vCPUs.", "r²SCAN+rVV10 single point with band energies, 2 runs (20 atoms, 20 k-points): 4 s (bands at 17 k-points) and 9 s (bands at 59 k-points) on 16 vCPUs (AMD EPYC).", "r²SCAN+rVV10 single point with band energies, 2 runs (20 atoms, 20 k-points, bands at 8 k-points): 7 to 8 s each on 4 vCPUs (AMD EPYC).", "r²SCAN+rVV10+SOC single point with band energies (20 atoms, 12 k-points, bands at 13 k-points): 11 s on 16 vCPUs (AMD EPYC).", "The learned potential PET-MAD, first guess at the structure, which DFT may not use (20 atoms): 13 s on 4 vCPUs (Intel Xeon).", "r²SCAN+rVV10 single point, 3 runs (20 atoms): from 22 s (32 k-points) to 55 s (20 k-points, spin-polarised) on 4 vCPUs (Intel Xeon), summing to 1.8 min.", "r²SCAN+rVV10 relaxation, 3 runs: from 27 s (20 atoms, 20 k-points, 11 steps) to 2.3 min (80 atoms, 2×2×2 k-mesh, 9 steps) on 16 vCPUs, summing to 3.3 min.", "r²SCAN+rVV10 single point with band energies, 4 runs: from 16 s (20 atoms, 20 k-points, bands at 41 k-points) to 73 s (80 atoms, 1 k-point, bands at 7 k-points) on 16 vCPUs (Intel Xeon), summing to 2.3 min.", "r²SCAN+rVV10 single point with band energies, 2 runs (20 atoms, 4 k-points, bands at 5 k-points): 18 to 25 s each on 4 vCPUs (Intel Xeon).", "The learned potential PET-MAD, relaxations of the shaken end members, with the choice of their supercell (80 atoms): 40 s on 4 vCPUs (Intel Xeon).", "HSE06 single point with band energies, 2 runs (20 atoms, 32 k-points, bands at 5 k-points): 37 to 44 s each on 32 vCPUs (Intel Xeon).", "HSE06 single point with band energies, 2 runs (20 atoms, 4 k-points, bands at 5 k-points): 66 to 75 s each on 16 vCPUs (Intel Xeon).", "icet and the learned potential PET-MAD, search for a special quasirandom structure, and its relaxation to start DFT from (80 atoms): 51 s on 4 vCPUs (Intel Xeon).", "r²SCAN+rVV10+SOC single point with band energies, 2 runs (20 atoms, 4 k-points, bands at 5 k-points): 9 s each on 16 vCPUs.", "HSE06 single point with unfolded bands (80 atoms, 1 k-point, bands at 4 k-points): 51 min on 32 vCPUs (Intel Xeon).", "Together these used 31 vCPU-hours.", "Of these, the runs added for a random alloy's supercell (methods run: r²SCAN+rVV10, a learned potential, HSE06, r²SCAN+rVV10+SOC) used 31 vCPU-hours.", "A calculation may also rest on runs that weren't added for it.", "Its runs, timed or not, include those on its pure end members."]}}